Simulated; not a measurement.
{"formula": "K5Pr4Si4O16F", "space_group": "I-4", "property": "lattice thermal conductivity", "of": {"temperature_K": 600}, "method": {"name": "the phonons' Boltzmann equation with three-phonon, four-phonon and isotope scattering, and wave-like tunnelling between branches, on forces from r²SCAN", "program": "Our DFT code, phono3py 4.13 and FourPhonon 1.3, with our own scripts for the force constants", "known_error": "In our test of r²SCAN near 300 K on 7 crystals with such strongly damped phonons, it was typically a factor of 1.4 from the measured value, and mostly too low."}, "notes": ["The crystal is taken as perfectly ordered, and any mixing of its elements on one kind of site, as in a solid solution, would usually lower the conductivity, and greatly if their masses differ widely.", "The conductivity is a mean over directions, for the perfect lattice as it is at 0 K, whether or not that survives to this temperature.", "The force constants were fitted to the forces in 70 randomly displaced supercells, with Born charges found by perturbation theory in our DFT code with r²SCAN.", "The strongest bonds set the cubic forces' share, which says little of a loosely held atom.", "The carriers' medians are weighted by the heat that each mode carries, and that of the free path needn't be the product of the other two. These medians follow whichever modes still carry the heat, so more scattering can raise them.", "Branches are counted from the lowest at each wavevector.", "The phonons' mesh has 162 wavevectors, and a listed mode's share of the heat is that of all its equivalent wavevectors together. The modes nearest Γ also stand for the longer waves that the mesh misses, so their shares, and those of the lowest frequencies, depend on the mesh.", "Tunnelling between branches is in the conductivity, and is left out of the shares of the heat and of the medians.", "The 4f levels of Pr, which scatter phonons and hold heat in a real crystal, are left out.", "Wavevectors q are in the reciprocal axes of the conventional cell.", "Our tests of these vibrations against measurement had no crystal with a partly filled 4f shell in the core.", "The remaining notes are on the crystal's structure and ground state.", "Pr is calculated as trivalent, with its 4f electrons held in the core, so their moment and levels are left out. Its PAW file is pslibrary's, regenerated with an added f projector that was set by agreement with VASP.", "Pr's filled 4f level can really lie above the anions' bands, and narrow the gap greatly.", "The gap in r²SCAN is usually too narrow, unless a real 4f level lies inside it."], "caution": "Some of these results are doubtful; see the notes after them.", "values": {"conductivity_W_per_m_K": 1.3, "conductivity_by_axis_W_per_m_K": {"a": 1.2, "b": 1.2, "c": 1.5}, "isotopically_pure_conductivity_W_per_m_K": 1.3, "conductivity_in_100_nm_grains_W_per_m_K": 1.2, "conductivity_by_axis_within_one_100_nm_grain_W_per_m_K": {"a": 1.1, "b": 1.1, "c": 1.4}, "frequency_below_which_heat_is_carried_in_100_nm_grains_cm-1": {"50%": 54, "90%": 174}, "percent_of_heat_by_the_lowest_three_branches_in_100_nm_grains": 77, "lattice_thermal_diffusivity_mm2_per_s": 0.5, "isochoric_heat_capacity_MJ_per_m3_K": 2.67, "heat_carriers": {"median_free_path_nm": 14, "median_speed_km_per_s": 2.9, "median_lifetime_ps": 3.0, "percent_of_heat_capacity_that_carries_half_the_heat": 0.38}, "frequency_below_which_heat_is_carried_cm-1": {"50%": 53, "90%": 150}, "percent_of_heat_by_frequency_cm-1": {"0 to 50": 45, "50 to 100": 40, "100 to 150": 5, "150 to 200": 3, "200 to 250": 2, "250 to 300": 2, "over 300": 4}, "percent_of_heat_by_branch": {"1": 27, "2": 30, "3": 24, "4": 3, "5": 1, "6": 1, "7 to 90": 14}, "modes_that_carry_the_most_heat": [{"branch": 3, "at": "q = (1/3, 0, 0)", "equivalent_wavevectors": 4, "frequency_cm-1": 54, "speed_km_per_s": 5.8, "lifetime_ps": 3.8, "percent_of_heat": 7.9}, {"branch": 3, "at": "q = (1/3, 0, 1/9)", "equivalent_wavevectors": 8, "frequency_cm-1": 64, "speed_km_per_s": 5.2, "lifetime_ps": 2.7, "percent_of_heat": 7.1}, {"branch": 2, "at": "q = (1/3, 0, 0)", "equivalent_wavevectors": 4, "frequency_cm-1": 27, "speed_km_per_s": 2.9, "lifetime_ps": 10, "percent_of_heat": 5.4}, {"branch": 1, "at": "q = (1/3, 0, 0)", "equivalent_wavevectors": 4, "frequency_cm-1": 25, "speed_km_per_s": 3.1, "lifetime_ps": 8.2, "percent_of_heat": 5.0}, {"branch": 1, "at": "q = (1/3, 0, 1/9)", "equivalent_wavevectors": 8, "frequency_cm-1": 32, "speed_km_per_s": 3.0, "lifetime_ps": 6.0, "percent_of_heat": 5.0}, {"branch": 2, "at": "q = (1/3, 0, 1/9)", "equivalent_wavevectors": 8, "frequency_cm-1": 38, "speed_km_per_s": 3.3, "lifetime_ps": 4.8, "percent_of_heat": 5.0}, {"branch": 3, "at": "q = (0, 0, 1/9)", "equivalent_wavevectors": 2, "frequency_cm-1": 40, "speed_km_per_s": 5.7, "lifetime_ps": 6.0, "percent_of_heat": 3.9}, {"branch": 1, "at": "q = (0, 0, 1/9)", "equivalent_wavevectors": 2, "frequency_cm-1": 21, "speed_km_per_s": 3.2, "lifetime_ps": 16, "percent_of_heat": 3.2}], "heat_capacity_weighted_anharmonic_linewidth_percent_of_frequency": 4.7, "cubic_forces_at_classical_thermal_displacements_percent_of_harmonic": 21, "four_phonon_percent_of_heat_carrying_phonons_scattering": 12, "tunnelling_percent_of_conductivity": 39}, "structure": {"cell": {"a": 12.409, "c": 5.521}, "sites": [["K", "2a", 0, 0, 0], ["K", "8g", 0.0924, 0.3975, 0.5003], ["Pr", "8g", 0.1177, 0.8156, 0.4827], ["Si", "8g", 0.1042, 0.2453, 0.991], ["O", "8g", 0.0357, 0.2057, 0.7539], ["O", "8g", 0.0507, 0.1973, 0.2389], ["O", "8g", 0.116, 0.3764, 0.0046], ["O", "8g", 0.1997, 0.7737, 0.0538], ["F", "2b", 0, 0, 0.5]], "relaxed_in": "r²SCAN", "starting_structure": "a calculated one from the Materials Project"}, "ground_state": {"method": "r²SCAN", "program": "our DFT code", "energy_above_hull_meV_per_atom": 0, "magnetic_order_without_4f_moments": "none"}, "notes_on_the_results": {"notes": ["The conductivity would be 10% higher without four-phonon scattering, and unchanged in the relaxation-time approximation.", "Our own correction for the longest sound waves, which phono3py's mesh samples poorly, gives 13% of the conductivity.", "The grains' walls are taken to scatter every phonon. The conductivity in grains includes 0.52 W/(m K) of tunnelling, which was calculated again with the walls' scattering added to the modes' widths. The values by axis within one grain include tunnelling.", "Tunnelling isn't calculated again for the mean values without four-phonon scattering and with one isotope of each element, but is held at 0.52 W/(m K).", "By the fitted force constants, the lowest optical mode at Γ is 93 cm⁻¹, moving the atoms mostly along c, with 81% of its kinetic energy on Pr and 13% on O; and the lowest mode of the waves that double the cell, at q = (1/2, 1/2, 0), is 47 cm⁻¹, moving the atoms mostly along c, with 57% of its kinetic energy on Pr, 19% on O and 13% on K. A mode can be low because its atoms are heavy, so these shares needn't show which atom is held most loosely.", "At 600 K its phonons are strongly damped. Heat then also shifts their frequencies, which is left out, and can change the value by a third or more.", "A separate calculation of its harmonic spectrum, by frozen waves, found no imaginary mode at its own wavevectors."]}, "run_times": {"this_property": ["Drawing of randomly displaced supercells: 3 s on 4 vCPUs (AMD EPYC).", "Our DFT code, r²SCAN single point, 8 runs (90 atoms): from 29 s (1 k-point) to 46 s (2 k-points) on 4 vCPUs (Intel Xeon), summing to 5.3 min.", "Our DFT code, r²SCAN single point, 66 runs: from 10 s (150 atoms, 1 k-point) to 60 s (150 atoms, 6 k-points) on 16 vCPUs, summing to 24 min.", "Our DFT code, r²SCAN DFPT permittivity and Born charges with their ground state (30 atoms, 24 k-points): 2.5 min on 16 vCPUs (AMD EPYC).", "phono3py and FourPhonon, phonon Boltzmann transport with three-phonon scattering and randomly sampled four-phonon processes, after a fit of force constants to given forces (30 atoms, 162 three-phonon q-points): 8.4 min on 16 vCPUs (AMD EPYC).", "Together these used 9.7 vCPU-hours."]}}